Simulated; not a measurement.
{"fragment": "F", "formula": "F", "covered_by": "SiF*, 8 in the cell, or 7.9 a nm²", "face": "Ru(0001)", "about": "Part of a network of reactions for the thermal atomic layer deposition of Ru on itself. The slab was cut from the crystal at rev-vdW-DF2's lattice (a = 2.711, c = 4.276 Å), and is 6.4 Å thick, with its lowest 50% of atoms held. In rev-vdW-DF2's tests of this slab with Cl, CO and an adatom, a finer k-mesh than the energies' moved an energy of adsorption by up to 0.01 eV (0.5%), a wider cell (where the site was the same) by 0.01 eV (0.6%), and more held layers by 0.07 eV (3.3%), where the percentages are of those energies' mean size.", "method": "Plane-wave PAW DFT in our DFT code. rev-vdW-DF2 made the structures and vibrations, from starts that learned potentials proposed, and r²SCAN+rVV10, optB88-vdW and RPBE are single points on those structures. optB88-vdW is close kin to rev-vdW-DF2, so their agreement shows little. RPBE has no dispersion, so it binds large fragments too weakly, to the slab and to each other. A star marks what is adsorbed. Energies are electronic, with no zero-point energy unless they say so. PET-MAD ran with D3 dispersion. The slab is Ru64, with its lowest 32 atoms held, in a cell of 1.02 nm² by 22.5 Å, with a dipole correction. Its k-mesh is 2×2 shifted for structures and 3×3 shifted for energies, which are extrapolated from a Gaussian smearing of 0.2 eV. Each energy had a search for lower electronic states. rev-vdW-DF2's also tested for a magnet, and the other methods have spin only where it found one. In a bond or a structure the slab's atoms are marked (s) and the layer's (l), and z is from the slab's highest atom under the layer alone. Atoms count as bonded within 1.22 times the sum of their covalent radii plus 0.1 Å, and hollows of different stacking aren't told apart. Wavenumbers are with the slab held still, so by the reduced mass the stretch of a bond to one of its atoms is too low, by up to about half where that atom is much the lighter. The layer is held still too, so the stretch of a heavy atom's bond to one of its light atoms can be several times too low. The layer's copies are spectators, and whatever the equation names is added to them. Every structure has that same count, which stay whole on the slab but are arranged anew, and its energy is taken against the layer alone, as its own search arranged it, which needn't be the lowest way. What is added can squeeze the spectators into the rest of a small cell, which can cost more than on a wide face at this coverage. Only a metal atom that is added, bare or in a complex, may bond to spectators, and not if one of its ligands is their like. Any other bond to one counts as another species, and so as another step. Whether such a layer would form, or last at a process's temperature, isn't tested here.", "the_layer_alone_in_rev-vdW-DF2": {"copies_by_their_bonds": {"Si to 3 Ru": 8}, "contacts_of_bonding_length_between_copies": {"Si–Si": 4}}, "known_errors": ["Against 9 binding energies of H, O and small molecules on Ru, Rh and Ir, derived from measurements, the mean absolute error was 0.33 eV (29% of the mean size) in rev-vdW-DF2, 0.49 (43%) in r²SCAN+rVV10, 0.33 (29%) in optB88-vdW and 0.29 (25%) in RPBE. In rev-vdW-DF2, all of them were too strong. RPBE's error is mostly that of NH₃ and two alkanes, which it binds too weakly or not at all. In rev-vdW-DF2, 7 differences between them of over 0.2 eV (0.61 on average) were 25% off, and 100% had the right sign. So rev-vdW-DF2 missed our pass mark (0.2 eV and 25%, with differences under 50% off and 85% right in sign). Trends between faces are barely tested. No measured case had a halogen, a precursor or a large ligand, or was on Mo or a compound.", "That check is of clean faces. Among spectators only two values were checked, water's binding among O on Ru and CO's barrier to burning among O on Rh (with 0.44 of a layer, against the measured 0.5), and the mean absolute error was 0.18 eV (20% of the mean size) in rev-vdW-DF2, 0.33 (37%) in r²SCAN+rVV10, 0.18 (21%) in optB88-vdW and 0.27 (30%) in RPBE. These are too few for a pass.", "A lower arrangement may exist. A fragment that is no step's reactant has seldom had such a start.", "Of 161 random states and tops on covered faces, a search twice as long from another seed found one lower by over 0.1 eV for 29 (18%), by 1.12 eV at most, and only a higher one for 25. It found one for 1 of the 2 that had none.", "In 14 random cases with no spin in the narrower cells, VASP's r²SCAN+rVV10 gave the saddles' heights over their two ends within 0.008 eV of this program's on average (1.0% of their mean size), and 0.04 eV at worst."], "search": "The learned potential PET-MAD relaxed 72 starts, and then 32 changes to the lowest. Some were set aside, as it bonded to a spectator (16 starts). Another learned potential relaxed the lowest again. DFT relaxed 5 of the proposed structures.", "reaction": "F(g) → F*", "its_energy_eV": {"covered": {"rev-vdW-DF2": -4.08, "r²SCAN+rVV10": -3.91, "optB88-vdW": -4.09, "RPBE": -3.42, "range": "0.67 eV, 17% of their mean size (0.18 eV without RPBE)", "signs": "agree"}, "clean": {"rev-vdW-DF2": -4.28, "r²SCAN+rVV10": -4.22, "optB88-vdW": -4.25, "RPBE": -3.74}}, "rise_from_the_clean_face_eV": {"rev-vdW-DF2": 0.2, "r²SCAN+rVV10": 0.31, "optB88-vdW": 0.17, "RPBE": 0.32, "range": "0.15 eV, 60% of their mean size (0.14 eV without RPBE)", "signs": "agree"}, "in_rev-vdW-DF2": {"bonded": "F to 1 Ru", "bonded_on_the_clean_face": "F to 3 Ru", "bonds_to_the_slab_Å": {"F1–Ru(s)": [2.02]}, "bader_charge_e": -0.67, "work_function_eV": {"the_layer_alone": 6.11, "with_it": 6.29}, "wavenumbers_cm-1": "136 141 394", "to_the_nearest_spectators_Å": ["F1–Si(l) 3.00", "F1–Si(l) 3.03", "F1–Si(l) 3.08"], "structure_Å": "F1 0.00 0.00 1.93; Ru(s) -0.03 -0.05 -0.08; Si(l) 0.02 2.99 1.64; Si(l) 2.65 -1.44 1.65; Si(l) 2.66 1.54 1.65"}, "run_times": ["a search for a fragment's layers with the learned potential PET-MAD (104 atoms): 1,138 s on 16 vCPUs (AMD EPYC).", "anneals by molecular dynamics, and relaxations with a learned potential, and not DFT (80 atoms): 118 s on one shared H100.", "relaxations with a learned potential, and not DFT, 2 runs (80 to 81 atoms): 2 s each on one shared H100.", "rev-vdW-DF2 relaxation of a slab in our DFT code, 9 runs (80 to 81 atoms): 38 to 67 s each on 16 vCPUs (AMD EPYC).", "rev-vdW-DF2 single point on a slab in our DFT code, with a search for lower electronic states, 3 runs (80 to 81 atoms): 89 to 600 s each on 16 vCPUs (AMD EPYC, Intel Xeon).", "a search for a fragment's poses with the learned potential PET-MAD (65 atoms): 40 s on 16 vCPUs (AMD EPYC).", "a search for a fragment's poses among spectators with the learned potential PET-MAD (81 atoms): 283 s on 16 vCPUs (Intel Xeon).", "r²SCAN+rVV10 single point on a slab in our DFT code, with a search for lower electronic states, 2 runs (80 to 81 atoms): 117 to 208 s each on 16 vCPUs (AMD EPYC, Intel Xeon).", "optB88-vdW single point on a slab in our DFT code, with a search for lower electronic states, 2 runs (80 to 81 atoms): 40 to 51 s each on 16 vCPUs (AMD EPYC).", "RPBE single point on a slab in our DFT code, with a search for lower electronic states, 2 runs (80 to 81 atoms): 31 to 39 s each on 16 vCPUs (AMD EPYC).", "rev-vdW-DF2 force constants of an adsorbate by finite differences in our DFT code (81 atoms): 164 s on 16 vCPUs (Intel Xeon)."]}